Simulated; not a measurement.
{"formula": "CaLaCu2Si2", "space_group": "P-3m1", "property": "Bader charges", "method": {"name": "r²SCAN, with Bader's analysis of the density", "program": "our DFT code", "known_error": "In our tests on over 100 crystals, our DFT code's and VASP's mean charges of an element differed by 0.01 e in the median, and by about 0.3 e at most, in perchlorates, where our DFT code's match a calculation with all the electrons."}, "notes": ["A Bader charge is not an oxidation state: in a salt it's usually smaller, and in an alloy it also counts how the atoms share the space.", "Our own script averages the atoms' charges, and gives any maximum of the density on a bond between two like atoms of a non-metal or metalloid to those atoms.", "Electrons between the atoms, as in an electride, count as an atom's unless the density has a maximum there."], "structure": {"cell": {"a": 4.123, "c": 8.452}, "sites": [["Ca", "1a", 0, 0, 0], ["La", "1b", 0, 0, 0.5], ["Cu", "2d", "1/3", "2/3", 0.2413], ["Si", "2d", "1/3", "2/3", 0.7514]], "relaxed_in": "r²SCAN", "starting_structure": "a calculated one from the Alexandria database"}, "values": {"mean_charges_e": {"Ca": 1.42, "La": 1.55, "Cu": -0.56, "Si": -0.93}, "mean_basin_volumes_Å3": {"Ca": 14.0, "La": 22.2, "Cu": 18.9, "Si": 25.2}}, "ground_state": {"method": "r²SCAN", "program": "our DFT code", "energy_above_hull_meV_per_atom": 6, "magnetic_order": "none"}, "run_times": {"this_property": ["Our DFT code, r²SCAN single point with Bader charges (6 atoms, 882 k-points): 16 s on 4 vCPUs (AMD EPYC)."]}}